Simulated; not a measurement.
{"formula": "NiSb2F8", "space_group": "C2/c", "property": "electronic permittivity and Born charges", "method": {"name": "HSE06 perturbation theory, with the ions held, on the structure from r²SCAN+U (U = 2.4 eV on Ni), in its magnetic order", "program": "dft", "known_error": "In our tests of HSE06 on 15 magnetic insulators, beside four in which it gave no value or didn't finish, the electronic permittivity was typically 6% from the measured one, and no crystal's mean error was much over 10%, except in two compounds of Eu, whose values were 20 and 51% too high."}, "notes": ["The indices and the reflectance, at normal incidence, hold well below the gap and above the vibrations, and the polarisability is by Clausius and Mossotti's relation. A single permittivity is a mean over directions, and the single index and the reflectance follow from the mean electronic permittivity. The principal indices are listed lowest first, and the birefringence is their spread.", "Tensors have x along a and y in the plane of a and b, and a Born tensor is that of the atom at its site's listed position, with a row for each direction of the field. An element's sites are numbered in the structure's order.", "The structure's stability wasn't tested in HSE06.", "The values leave out spin–orbit coupling.", "The remaining notes are on the crystal's structure and ground state.", "In our tests on five chlorides and bromides, the gap in r²SCAN with a U was up to 1.5 eV too narrow. We have tested no fluoride, whose gap may be several eV too narrow.", "r²SCAN+U can choose the wrong magnetic order, or give one to a crystal that really has none."], "structure": {"cell": {"a": 11.448, "b": 8.098, "c": 9.569, "beta": 121.41}, "sites": [["Ni", "4e", 0, 0.1654, 0.25], ["Sb", "8f", 0.2243, 0.0486, 0.6448], ["F", "8f", 0.0856, 0.145, 0.1165], ["F", "8f", 0.1306, 0.3371, 0.3963], ["F", "8f", 0.1418, 0.0029, 0.9082], ["F", "8f", 0.1519, 0.3688, 0.7866]], "relaxed_in": "r²SCAN+U (U = 2.4 eV on Ni)", "starting_structure": "a calculated one from the Alexandria database"}, "values": {"electronic_permittivity": 2.29, "refractive_index": 1.51, "principal_refractive_indices": [1.507, 1.508, 1.529], "birefringence": 0.022, "reflectance_below_the_gap": 0.042, "electronic_polarisability_Å3_per_formula_unit": 13.6, "electronic_permittivity_tensor": [[2.34, 0, 0], [0, 2.27, 0], [0, 0, 2.27]], "born_charges_e": [{"site": "Ni", "mean": 2.2, "tensor": [[2.43, 0, 0.18], [0, 1.89, 0], [0.26, 0, 2.26]]}, {"site": "Sb", "mean": 3.38, "tensor": [[3.66, 0.93, -0.12], [0.89, 3.5, -0.12], [-0.18, -0.12, 2.97]]}, {"site": "F1", "mean": -1.26, "tensor": [[-1.68, 0.81, -0.02], [0.68, -1.33, -0.07], [0.09, -0.16, -0.78]]}, {"site": "F2", "mean": -1.23, "tensor": [[-1.72, -0.72, 0.04], [-0.92, -1.17, 0.02], [0, -0.06, -0.78]]}, {"site": "F3", "mean": -1.12, "tensor": [[-0.69, -0.09, 0.09], [-0.1, -0.64, 0], [0.16, 0.06, -2.02]]}, {"site": "F4", "mean": -0.87, "tensor": [[-0.79, -0.31, -0.07], [-0.36, -1.3, -0.27], [-0.21, -0.44, -0.52]]}]}, "ground_state": {"method": "r²SCAN+U", "program": "dft", "energy_above_hull_meV_per_atom": 62, "magnetic_order": "antiferromagnetic"}, "run_times": {"this_property": ["HSE06 single point (22 atoms, 9 k-points, spin-polarised): 35 s on 16 vCPUs (AMD EPYC).", "HSE06 DFPT permittivity and Born charges with their ground state (22 atoms, 9 k-points, further k-points of its own for the field's response, spin-polarised): 2.5 min on 32 vCPUs (AMD EPYC).", "Together these used 89 vCPU-minutes."]}}